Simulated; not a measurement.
{"formula": "Sr3Ag2Sc2O5S2", "space_group": "I4/mmm", "property": "effective masses", "method": {"name": "r²SCAN without spin–orbit coupling or phonons, as the bare bands' conductivity masses, averaged over each edge's carriers at 300 K", "program": "The DFT code and BoltzTraP2 26.3.1", "known_error": "In our tests against HSE06 with spin–orbit coupling, r²SCAN's mean masses were 8% off for the electrons of 12 semiconductors and 13% off for the holes of nine, which were mostly too light."}, "notes": ["A carrier's mass is the harmonic mean over directions.", "The distance to the next band is the least at one k-point, among the states within 0.1 eV of the edge.", "Values are capped at 50 mₑ. A heavier mass is only rough, and the interpolation's noise can make it far too light.", "The remaining notes are on the crystal's structure and ground state.", "r²SCAN puts Cu's and Ag's filled d levels too high, so such a compound's gap is typically 0.8 to 1.5 eV too narrow, and can close."], "values": {"electron_mass_mₑ": 0.58, "electron_masses_by_direction_mₑ": {"in the ab plane": 0.49, "along c": 0.95}, "electron_density_of_states_mass_mₑ": 0.55, "effective_density_of_conduction_states_at_300_K_per_cm3": 1e+19, "conduction_bottom_at": "Γ", "distance_to_the_next_conduction_band_eV": 1.98, "hole_mass_mₑ": 1.3, "hole_masses_by_direction_mₑ": {"in the ab plane": 0.89, "along c": "over 50"}, "hole_density_of_states_mass_mₑ": 3.8, "effective_density_of_valence_states_at_300_K_per_cm3": 1.8e+20, "valence_top_at": "Γ", "distance_to_the_next_valence_band_eV": 0.0}, "structure": {"cell": {"a": 4.109, "c": 27.168}, "sites": [["Ag", "4d", 0, 0.5, 0.25], ["Sr", "2a", 0, 0, 0], ["Sr", "4e", 0, 0, 0.1368], ["Sc", "4e", 0, 0, 0.4275], ["O", "2b", 0, 0, 0.5], ["O", "8g", 0, 0.5, 0.0816], ["S", "4e", 0, 0, 0.3136]], "relaxed_in": "r²SCAN", "starting_structure": "a calculated one from the Open Quantum Materials Database"}, "ground_state": {"method": "r²SCAN", "program": "dft", "energy_above_hull_meV_per_atom": 60, "magnetic_order": "none"}, "notes_on_the_results": {"notes": ["Holes, whose edge lies at Γ: 0.89 mₑ in the ab plane and over 290 along c, with a harmonic mean of 1.34. Their density-of-states mass, with all bands and valleys, is 3.77 mₑ. Two bands meet at the edge, to within 5 meV."]}, "run_times": {"this_property": ["r²SCAN single point with band energies, 2 runs (14 atoms, 49 k-points): 10 s (bands at 1 k-point) and 18 s (bands at 35 k-points) on 4 vCPUs (AMD EPYC).", "r²SCAN single point with band energies, 5 runs (14 atoms, 49 k-points): from 10 s (bands at 115 k-points) to 21 s (bands at 320 k-points) on 16 vCPUs (AMD EPYC), summing to 79 s.", "BoltzTraP2, band interpolation and Boltzmann transport (14 atoms, 3 bands, 369 irreducible k-points): 9 s on 4 vCPUs (AMD EPYC).", "Together these used 24 vCPU-minutes."]}}